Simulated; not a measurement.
{"formula": "YPd3", "space_group": "Pm-3m", "property": "relaxed structure and ground state", "method": {"name": "BEEF-vdW", "program": "VASP 6.6.1", "in_general": "The crystal is relaxed with density functional theory in VASP, a plane-wave PAW code, using BEEF-vdW, a nonlocal van der Waals functional that was trained on molecules, solids and surfaces, with spin. DFT starts from a learned potential's guess (PET-MAD or PET-OMat) where that lies near the starting structure, and from the starting structure too where the guess goes far. A few collinear magnetic orders are tried wherever a moment survives, and the relaxation keeps the starting symmetry unless such an order lowers it. All this is at 0 K, for perfectly ordered crystals, without zero-point energy, spin–orbit coupling or a Hubbard U. VASP gives the energies, forces and stresses, and our own optimiser moves the atoms and the cell, with the stress corrected for the finite cutoff."}, "values": {"volume_Å3_per_atom": 18.02, "density_g_per_cm3": 9.4, "formation_energy_eV_per_atom": -0.881, "band_gap_eV": 0.0, "magnetic_order": "none"}, "structure": {"cell": {"a": 4.162}, "sites": [["Y", "1a", 0, 0, 0], ["Pd", "3c", 0, 0.5, 0.5]], "relaxed_in": "BEEF-vdW", "starting_structure": "a measured one from the Crystallography Open Database", "before_relaxation": {"space_group": "Pm-3m", "cell": {"a": 4.068}, "sites": [["Y", "1a", 0, 0, 0], ["Pd", "3c", 0, 0.5, 0.5]]}}, "measured": ["Measured at an unlisted temperature: a = 4.068 Å (Loebich and Raub, Journal of the Less-Common Metals 30, 47, 1973; COD 1522384). The relaxed volume is 7.1% larger."], "notes_on_the_results": {"notes": ["Relaxed YPd₃: space group Pm-3m, 4 atoms in the primitive cell, 18.02 Å³ per atom, 9.40 g/cm³", "Neighbours: Y has 12 Pd at 2.94 Å [cuboctahedron]. Pd has 4 Y at 2.94 Å and 8 Pd at 2.94 Å [cuboctahedron].", "Formation energy: −0.881 eV per atom, from hcp Y (space group P6_3/mmc) and fcc Pd (space group Fm-3m, ferromagnetic in BEEF-vdW, unlike the real metal).", "Magnetism: no moments. No lower state came from starting with parallel spins.", "Band gap (BEEF-vdW): none, so it is a metal. The density of states at the Fermi level, averaged over about 0.1 eV, is 0.31 per eV per atom."]}, "run_times": {"this_calculation": ["VASP, BEEF-vdW single point, 3 runs (4 atoms, light settings): from 18 s (500 k-points) to 2.0 min (54 k-points, spin-polarised) on 16 vCPUs, summing to 2.9 min.", "The learned potential PET-OMat, finite-difference Hessian to precondition DFT's relaxation, 2 runs (4 atoms): 7 s each on 4 vCPUs (AMD EPYC).", "VASP, BEEF-vdW relaxation, 2 runs (4 atoms, 3 steps): 63 s (256 k-points) and 2.2 min (1,458 k-points) on 16 vCPUs (AMD EPYC).", "VASP, BEEF-vdW single point with band energies (4 atoms, 686 k-points, bands at 78 k-points): 53 s on 16 vCPUs (AMD EPYC).", "Together these used 1.9 vCPU-hours."]}}